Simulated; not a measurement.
{"formula": "NiRuTe4", "space_group": "P2_1/c", "property": "magnetic ground state among collinear orders", "method": {"name": "r²SCAN", "program": "dft", "known_error": "On metals of V to Ni other than oxides and halides in our tests, it told rightly whether a magnet has a net moment or is an antiferromagnet in 82 of 96, made strong magnets' net moments 14% too large on average, and gave moments to 13 of 22 that have no magnetic order. Its competing phases and elements may have used any of our builds. Put on one zero, their energies agreed within 0.13 meV per atom in nine of ten, but about one magnetic run in fifty ended in another state."}, "notes": ["The moments are spins alone, and a site's is that within a sphere whose radius is about 0.4 of its atom's shortest bond.", "A label such as Te2 counts that element's sites, in the structure's order.", "The values with spin–orbit coupling rest on a further run, with no atom moved and the spins started along c. All the others leave it out.", "Plain r²SCAN's moments in the antiferromagnetic metals that we tested were about right where the measured ones are large, but 1 to 2 μB too high where those are about 2 μB or less. Plain r²SCAN also gives moments, small or large, to many metals that have no magnetic order."], "caution": "Some of these results are doubtful; see the notes after them.", "structure": {"cell": {"a": 6.482, "b": 6.491, "c": 6.48, "beta": 90.31}, "sites": [["Ni", "2a", 0, 0, 0], ["Ru", "2d", 0.5, 0, 0.5], ["Te", "4e", 0.1285, 0.1243, 0.3775], ["Te", "4e", 0.3785, 0.6287, 0.3704]], "relaxed_in": "r²SCAN", "starting_structure": "a calculated one from the Alexandria database"}, "values": {"magnetic_order": "antiferromagnetic", "kind_of_order_is_decided_in_this_method": true, "net_moment_μB_per_formula_unit": 0.0, "site_moments_μB": {"Ni": [1.0, -1.0], "Te2": [0.05, -0.05]}, "with_spin_orbit": {"sizes_of_spin_moments_μB": {"Ni": 1.0}}, "without_it_on_the_same_k_points": {"sizes_of_spin_moments_μB": {"Ni": 1.0}}, "list_of_orders": [{"order": "the ground state's order (spins opposed in all of the Ni–Ni pairs at 4.58 Å, none at 6.47 Å and none at 6.49 Å)", "energy_meV_per_magnetic_atom": -59}, {"order": "spins opposed in all of the Ni–Ni pairs at 4.58 Å, none at 6.47 Å and half at 6.49 Å", "energy_meV_per_magnetic_atom": -28}, {"order": "spins opposed in half of the Ni–Ni pairs at 4.58 Å, none at 6.47 Å and half at 6.49 Å", "energy_meV_per_magnetic_atom": -24}, {"order": "spins opposed in half of the Ni–Ni pairs at 4.58 Å, all at 6.47 Å and none at 6.49 Å", "energy_meV_per_magnetic_atom": -23}, {"order": "parallel spins", "energy_meV_per_magnetic_atom": 0}]}, "ground_state": {"method": "r²SCAN", "program": "dft", "energy_above_hull_meV_per_atom": 49}, "notes_on_the_results": {"notes": ["By their coarse meshes of k-points, the list's energies can be several meV off.", "Spins are opposed in all of the Ni–Ni pairs at 4.59 Å and in none at 6.48 Å. The spins form alternating (010) layers, 3.2 Å apart.", "This is the lowest state found from 11 collinear starts. The list's distances and energies, per Ni, are from rougher runs with fewer k-points, on the structure relaxed from parallel spins. With the two compared states relaxed and with the full k-points, this state lies 62 meV per Ni below parallel spins. The list leaves out further states, from −14.7 up."]}}